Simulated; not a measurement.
{"series": "A molecule breaks one of a surface atom's bonds (the etchant: H₂O; the proton's relay: none; the surface: Si₀.₅Ge₀.₅(100)-(2×1), with one H on each dimer atom; the site: 2; the bond: to *Ge (a back bond); the atom's bonds to the solid: 3)", "what_changes": "the atom's end groups", "about": "These values are gathered from the members' own records, and the series may have further members that aren't given here. A pair of members is compared in the methods that have both. The methods disagree on it if two put it in opposite orders, each by more than any stated margin, and it's otherwise too close to tell if one is within that margin. Signs are counted likewise. A percentage is null where the mean size is within the margin. Agreement between methods doesn't show that they're right.", "quantities": [{"quantity": "the barrier from the lowest earlier minimum on the surface to the saddle, in eV", "methods_and_checks": ["Plane-wave PAW DFT on slabs in VASP 6.6.1, with no zero-point terms. A learned potential proposed the structures, r²SCAN+rVV10 converged them, and any other method is a single point on those. Where 17 saddles from the same search were set against experiments, mostly for small molecules on silicon and metals, r²SCAN+rVV10's energy from the gas was off by 0.38 eV on average (70% of their mean size), and too low in 16. Against seven measured activation energies of eliminations from silanes, halodisilanes and germanes in the gas, r²SCAN+rVV10 with zero-point terms was off by 0.18 eV on average (8%), and missed our mark on the changes between like reactions (0.28 eV off, or about 100% of their mean size). On those molecules ωB97M-V (7%) and CCSD(T) (5%) met our marks. The highest step of one atom's removal didn't predict the measured activation energies of eight whole etches of Si and SiO₂, and missed our mark. Three of those, all by halogens or their atoms, had a stage for which no path to a stable product was found, and the other five were off by 0.8 eV on average (about 80%). These checks, and any counts of repeated searches, are from calculations in our DFT code, another code. The quickest 26 of 28 steps that were searched afresh in both codes had the same sort of outcome, though in one a search found only a part of the path. Their r²SCAN+rVV10 barriers and other energies differed by a mean 0.018 eV (under 2%), and by at most 0.05 eV but for two reaction energies (0.13 and 0.28 eV), whose searches probably found different products. The other 2 weren't compared. RPBE has no dispersion term, so can put a state that dispersion binds, as it does a large adsorbed molecule, far too high. The methods' agreement is therefore also counted without it. A value “on a cluster” is a hybrid's on the slab, corrected to the named method on a cluster that is cut from it, and so isn't independent of that hybrid's."], "members": [{"member": "(OH)", "note": "Its own record lists a doubt.", "r²SCAN+rVV10": 1.47, "HSE06-D3(BJ)": 1.57, "rev-vdW-DF2": 1.43, "RPBE": 1.61, "ωB97M-V on a cluster": 1.55}, {"member": "H", "note": "Its own record lists a doubt.", "r²SCAN+rVV10": 1.41, "HSE06-D3(BJ)": 1.48, "rev-vdW-DF2": 1.32, "RPBE": 1.46, "ωB97M-V on a cluster": 1.54}], "agreement": {"margin": 0.03, "all methods but RPBE and ωB97M-V on a cluster": {"on_each_member's_sign": {"agree": 2, "disagree": 0}, "on_each_pair's_order": {"agree": 1, "disagree": 0}}, "all methods": {"on_each_member's_sign": {"agree": 2, "disagree": 0}, "on_each_pair's_order": {"agree": 0, "disagree": 0, "too_close_to_tell": 1}}, "HSE06-D3(BJ) against r²SCAN+rVV10": {"on_each_member's_sign": {"agree": 2, "disagree": 0}, "on_each_pair's_order": {"agree": 1, "disagree": 0}, "mean_difference": 0.085, "mean_absolute_difference_as_percent_of_the_mean_size": 5.9, "mean_absolute_difference_in_changes_between_members_as_percent_of_their_mean_size": 50.0}, "rev-vdW-DF2 against r²SCAN+rVV10": {"on_each_member's_sign": {"agree": 2, "disagree": 0}, "on_each_pair's_order": {"agree": 1, "disagree": 0}, "mean_difference": -0.065, "mean_absolute_difference_as_percent_of_the_mean_size": 4.5, "mean_absolute_difference_in_changes_between_members_as_percent_of_their_mean_size": 83.3}, "RPBE against r²SCAN+rVV10": {"on_each_member's_sign": {"agree": 2, "disagree": 0}, "on_each_pair's_order": {"agree": 1, "disagree": 0}, "mean_difference": 0.095, "mean_absolute_difference_as_percent_of_the_mean_size": 6.6, "mean_absolute_difference_in_changes_between_members_as_percent_of_their_mean_size": 150.0}, "ωB97M-V on a cluster against r²SCAN+rVV10": {"on_each_member's_sign": {"agree": 2, "disagree": 0}, "on_each_pair's_order": {"agree": 0, "disagree": 0, "too_close_to_tell": 1}, "mean_difference": 0.105, "mean_absolute_difference_as_percent_of_the_mean_size": 7.3, "mean_absolute_difference_in_changes_between_members_as_percent_of_their_mean_size": 83.3}}}, {"quantity": "the largest rise on the whole way from the reactants to the products, any desorption included, in eV", "methods_and_checks": ["Plane-wave PAW DFT on slabs in VASP 6.6.1, with no zero-point terms. A learned potential proposed the structures, r²SCAN+rVV10 converged them, and any other method is a single point on those. Where 17 saddles from the same search were set against experiments, mostly for small molecules on silicon and metals, r²SCAN+rVV10's energy from the gas was off by 0.38 eV on average (70% of their mean size), and too low in 16. Against seven measured activation energies of eliminations from silanes, halodisilanes and germanes in the gas, r²SCAN+rVV10 with zero-point terms was off by 0.18 eV on average (8%), and missed our mark on the changes between like reactions (0.28 eV off, or about 100% of their mean size). On those molecules ωB97M-V (7%) and CCSD(T) (5%) met our marks. The highest step of one atom's removal didn't predict the measured activation energies of eight whole etches of Si and SiO₂, and missed our mark. Three of those, all by halogens or their atoms, had a stage for which no path to a stable product was found, and the other five were off by 0.8 eV on average (about 80%). These checks, and any counts of repeated searches, are from calculations in our DFT code, another code. The quickest 26 of 28 steps that were searched afresh in both codes had the same sort of outcome, though in one a search found only a part of the path. Their r²SCAN+rVV10 barriers and other energies differed by a mean 0.018 eV (under 2%), and by at most 0.05 eV but for two reaction energies (0.13 and 0.28 eV), whose searches probably found different products. The other 2 weren't compared. RPBE has no dispersion term, so can put a state that dispersion binds, as it does a large adsorbed molecule, far too high. The methods' agreement is therefore also counted without it. A value “on a cluster” is a hybrid's on the slab, corrected to the named method on a cluster that is cut from it, and so isn't independent of that hybrid's."], "members": [{"member": "(OH)", "note": "Its own record lists a doubt.", "r²SCAN+rVV10": 1.47, "HSE06-D3(BJ)": 1.57, "rev-vdW-DF2": 1.43, "RPBE": 1.61, "ωB97M-V on a cluster": 1.55}, {"member": "H", "note": "Its own record lists a doubt.", "r²SCAN+rVV10": 1.41, "HSE06-D3(BJ)": 1.48, "rev-vdW-DF2": 1.32, "RPBE": 1.54, "ωB97M-V on a cluster": 1.54}], "agreement": {"margin": 0.03, "all methods but RPBE and ωB97M-V on a cluster": {"on_each_member's_sign": {"agree": 2, "disagree": 0}, "on_each_pair's_order": {"agree": 1, "disagree": 0}}, "all methods": {"on_each_member's_sign": {"agree": 2, "disagree": 0}, "on_each_pair's_order": {"agree": 0, "disagree": 0, "too_close_to_tell": 1}}, "HSE06-D3(BJ) against r²SCAN+rVV10": {"on_each_member's_sign": {"agree": 2, "disagree": 0}, "on_each_pair's_order": {"agree": 1, "disagree": 0}, "mean_difference": 0.085, "mean_absolute_difference_as_percent_of_the_mean_size": 5.9, "mean_absolute_difference_in_changes_between_members_as_percent_of_their_mean_size": 50.0}, "rev-vdW-DF2 against r²SCAN+rVV10": {"on_each_member's_sign": {"agree": 2, "disagree": 0}, "on_each_pair's_order": {"agree": 1, "disagree": 0}, "mean_difference": -0.065, "mean_absolute_difference_as_percent_of_the_mean_size": 4.5, "mean_absolute_difference_in_changes_between_members_as_percent_of_their_mean_size": 83.3}, "RPBE against r²SCAN+rVV10": {"on_each_member's_sign": {"agree": 2, "disagree": 0}, "on_each_pair's_order": {"agree": 1, "disagree": 0}, "mean_difference": 0.135, "mean_absolute_difference_as_percent_of_the_mean_size": 9.4, "mean_absolute_difference_in_changes_between_members_as_percent_of_their_mean_size": 16.7}, "ωB97M-V on a cluster against r²SCAN+rVV10": {"on_each_member's_sign": {"agree": 2, "disagree": 0}, "on_each_pair's_order": {"agree": 0, "disagree": 0, "too_close_to_tell": 1}, "mean_difference": 0.105, "mean_absolute_difference_as_percent_of_the_mean_size": 7.3, "mean_absolute_difference_in_changes_between_members_as_percent_of_their_mean_size": 83.3}}}, {"quantity": "the saddle's energy from the gas, in eV", "methods_and_checks": ["Plane-wave PAW DFT on slabs in VASP 6.6.1, with no zero-point terms. A learned potential proposed the structures, r²SCAN+rVV10 converged them, and any other method is a single point on those. Where 17 saddles from the same search were set against experiments, mostly for small molecules on silicon and metals, r²SCAN+rVV10's energy from the gas was off by 0.38 eV on average (70% of their mean size), and too low in 16. Against seven measured activation energies of eliminations from silanes, halodisilanes and germanes in the gas, r²SCAN+rVV10 with zero-point terms was off by 0.18 eV on average (8%), and missed our mark on the changes between like reactions (0.28 eV off, or about 100% of their mean size). On those molecules ωB97M-V (7%) and CCSD(T) (5%) met our marks. The highest step of one atom's removal didn't predict the measured activation energies of eight whole etches of Si and SiO₂, and missed our mark. Three of those, all by halogens or their atoms, had a stage for which no path to a stable product was found, and the other five were off by 0.8 eV on average (about 80%). These checks, and any counts of repeated searches, are from calculations in our DFT code, another code. The quickest 26 of 28 steps that were searched afresh in both codes had the same sort of outcome, though in one a search found only a part of the path. Their r²SCAN+rVV10 barriers and other energies differed by a mean 0.018 eV (under 2%), and by at most 0.05 eV but for two reaction energies (0.13 and 0.28 eV), whose searches probably found different products. The other 2 weren't compared. RPBE has no dispersion term, so can put a state that dispersion binds, as it does a large adsorbed molecule, far too high. The methods' agreement is therefore also counted without it. A value “on a cluster” is a hybrid's on the slab, corrected to the named method on a cluster that is cut from it, and so isn't independent of that hybrid's."], "members": [{"member": "(OH)", "note": "Its own record lists a doubt.", "r²SCAN+rVV10": 0.95, "HSE06-D3(BJ)": 1.07, "rev-vdW-DF2": 0.95, "RPBE": 1.46, "ωB97M-V on a cluster": 1.08}, {"member": "H", "note": "Its own record lists a doubt.", "r²SCAN+rVV10": 1.15, "HSE06-D3(BJ)": 1.25, "rev-vdW-DF2": 1.1, "RPBE": 1.54, "ωB97M-V on a cluster": 1.29}], "agreement": {"margin": 0.03, "all methods but RPBE and ωB97M-V on a cluster": {"on_each_member's_sign": {"agree": 2, "disagree": 0}, "on_each_pair's_order": {"agree": 1, "disagree": 0}}, "all methods": {"on_each_member's_sign": {"agree": 2, "disagree": 0}, "on_each_pair's_order": {"agree": 1, "disagree": 0}}, "HSE06-D3(BJ) against r²SCAN+rVV10": {"on_each_member's_sign": {"agree": 2, "disagree": 0}, "on_each_pair's_order": {"agree": 1, "disagree": 0}, "mean_difference": 0.11, "mean_absolute_difference_as_percent_of_the_mean_size": 10.5, "mean_absolute_difference_in_changes_between_members_as_percent_of_their_mean_size": 10.0}, "rev-vdW-DF2 against r²SCAN+rVV10": {"on_each_member's_sign": {"agree": 2, "disagree": 0}, "on_each_pair's_order": {"agree": 1, "disagree": 0}, "mean_difference": -0.025, "mean_absolute_difference_as_percent_of_the_mean_size": 2.4, "mean_absolute_difference_in_changes_between_members_as_percent_of_their_mean_size": 25.0}, "RPBE against r²SCAN+rVV10": {"on_each_member's_sign": {"agree": 2, "disagree": 0}, "on_each_pair's_order": {"agree": 1, "disagree": 0}, "mean_difference": 0.45, "mean_absolute_difference_as_percent_of_the_mean_size": 42.9, "mean_absolute_difference_in_changes_between_members_as_percent_of_their_mean_size": 60.0}, "ωB97M-V on a cluster against r²SCAN+rVV10": {"on_each_member's_sign": {"agree": 2, "disagree": 0}, "on_each_pair's_order": {"agree": 1, "disagree": 0}, "mean_difference": 0.135, "mean_absolute_difference_as_percent_of_the_mean_size": 12.9, "mean_absolute_difference_in_changes_between_members_as_percent_of_their_mean_size": 5.0}}}, {"quantity": "the adsorption energy, in eV", "methods_and_checks": ["Plane-wave PAW DFT on slabs in VASP 6.6.1, with no zero-point terms. A learned potential proposed the structures, r²SCAN+rVV10 converged them, and any other method is a single point on those. Where 17 saddles from the same search were set against experiments, mostly for small molecules on silicon and metals, r²SCAN+rVV10's energy from the gas was off by 0.38 eV on average (70% of their mean size), and too low in 16. Against seven measured activation energies of eliminations from silanes, halodisilanes and germanes in the gas, r²SCAN+rVV10 with zero-point terms was off by 0.18 eV on average (8%), and missed our mark on the changes between like reactions (0.28 eV off, or about 100% of their mean size). On those molecules ωB97M-V (7%) and CCSD(T) (5%) met our marks. The highest step of one atom's removal didn't predict the measured activation energies of eight whole etches of Si and SiO₂, and missed our mark. Three of those, all by halogens or their atoms, had a stage for which no path to a stable product was found, and the other five were off by 0.8 eV on average (about 80%). These checks, and any counts of repeated searches, are from calculations in our DFT code, another code. The quickest 26 of 28 steps that were searched afresh in both codes had the same sort of outcome, though in one a search found only a part of the path. Their r²SCAN+rVV10 barriers and other energies differed by a mean 0.018 eV (under 2%), and by at most 0.05 eV but for two reaction energies (0.13 and 0.28 eV), whose searches probably found different products. The other 2 weren't compared. RPBE has no dispersion term, so can put a state that dispersion binds, as it does a large adsorbed molecule, far too high. The methods' agreement is therefore also counted without it. A value “on a cluster” is a hybrid's on the slab, corrected to the named method on a cluster that is cut from it, and so isn't independent of that hybrid's."], "members": [{"member": "(OH)", "note": "Its own record lists a doubt.", "r²SCAN+rVV10": -0.53, "HSE06-D3(BJ)": -0.49, "rev-vdW-DF2": -0.48, "RPBE": -0.15, "ωB97M-V on a cluster": -0.47}, {"member": "H", "note": "Its own record lists a doubt.", "r²SCAN+rVV10": -0.26, "HSE06-D3(BJ)": -0.24, "rev-vdW-DF2": -0.23, "RPBE": 0.08, "ωB97M-V on a cluster": -0.25}], "agreement": {"margin": 0.03, "all methods but RPBE and ωB97M-V on a cluster": {"on_each_member's_sign": {"agree": 2, "disagree": 0}, "on_each_pair's_order": {"agree": 1, "disagree": 0}}, "all methods": {"on_each_member's_sign": {"agree": 1, "disagree": 1}, "on_each_pair's_order": {"agree": 1, "disagree": 0}}, "HSE06-D3(BJ) against r²SCAN+rVV10": {"on_each_member's_sign": {"agree": 2, "disagree": 0}, "on_each_pair's_order": {"agree": 1, "disagree": 0}, "mean_difference": 0.03, "mean_absolute_difference_as_percent_of_the_mean_size": 7.6, "mean_absolute_difference_in_changes_between_members_as_percent_of_their_mean_size": 7.4}, "rev-vdW-DF2 against r²SCAN+rVV10": {"on_each_member's_sign": {"agree": 2, "disagree": 0}, "on_each_pair's_order": {"agree": 1, "disagree": 0}, "mean_difference": 0.04, "mean_absolute_difference_as_percent_of_the_mean_size": 10.1, "mean_absolute_difference_in_changes_between_members_as_percent_of_their_mean_size": 7.4}, "RPBE against r²SCAN+rVV10": {"on_each_member's_sign": {"agree": 1, "disagree": 1}, "on_each_pair's_order": {"agree": 1, "disagree": 0}, "mean_difference": 0.36, "mean_absolute_difference_as_percent_of_the_mean_size": 91.1, "mean_absolute_difference_in_changes_between_members_as_percent_of_their_mean_size": 14.8}, "ωB97M-V on a cluster against r²SCAN+rVV10": {"on_each_member's_sign": {"agree": 2, "disagree": 0}, "on_each_pair's_order": {"agree": 1, "disagree": 0}, "mean_difference": 0.035, "mean_absolute_difference_as_percent_of_the_mean_size": 8.9, "mean_absolute_difference_in_changes_between_members_as_percent_of_their_mean_size": 18.5}}}, {"quantity": "the reaction energy, in eV", "methods_and_checks": ["Plane-wave PAW DFT on slabs in VASP 6.6.1, with no zero-point terms. A learned potential proposed the structures, r²SCAN+rVV10 converged them, and any other method is a single point on those. Where 17 saddles from the same search were set against experiments, mostly for small molecules on silicon and metals, r²SCAN+rVV10's energy from the gas was off by 0.38 eV on average (70% of their mean size), and too low in 16. Against seven measured activation energies of eliminations from silanes, halodisilanes and germanes in the gas, r²SCAN+rVV10 with zero-point terms was off by 0.18 eV on average (8%), and missed our mark on the changes between like reactions (0.28 eV off, or about 100% of their mean size). On those molecules ωB97M-V (7%) and CCSD(T) (5%) met our marks. The highest step of one atom's removal didn't predict the measured activation energies of eight whole etches of Si and SiO₂, and missed our mark. Three of those, all by halogens or their atoms, had a stage for which no path to a stable product was found, and the other five were off by 0.8 eV on average (about 80%). These checks, and any counts of repeated searches, are from calculations in our DFT code, another code. The quickest 26 of 28 steps that were searched afresh in both codes had the same sort of outcome, though in one a search found only a part of the path. Their r²SCAN+rVV10 barriers and other energies differed by a mean 0.018 eV (under 2%), and by at most 0.05 eV but for two reaction energies (0.13 and 0.28 eV), whose searches probably found different products. The other 2 weren't compared. RPBE has no dispersion term, so can put a state that dispersion binds, as it does a large adsorbed molecule, far too high. The methods' agreement is therefore also counted without it. A value “on a cluster” is a hybrid's on the slab, corrected to the named method on a cluster that is cut from it, and so isn't independent of that hybrid's."], "members": [{"member": "(OH)", "note": "Its own record lists a doubt. It's to the lowest product found. The path's own is -0.22 eV in r²SCAN+rVV10.", "r²SCAN+rVV10": -0.27, "HSE06-D3(BJ)": -0.1, "rev-vdW-DF2": -0.14, "RPBE": 0.33}, {"member": "H", "note": "Its own record lists a doubt. It's to the lowest product found. The path's own is +0.06 eV in r²SCAN+rVV10.", "r²SCAN+rVV10": 0.0, "HSE06-D3(BJ)": 0.14, "rev-vdW-DF2": 0.1, "RPBE": 0.49}], "agreement": {"margin": 0.03, "all methods but RPBE": {"on_each_member's_sign": {"agree": 1, "disagree": 0, "too_close_to_tell": 1}, "on_each_pair's_order": {"agree": 1, "disagree": 0}}, "all methods": {"on_each_member's_sign": {"agree": 0, "disagree": 1, "too_close_to_tell": 1}, "on_each_pair's_order": {"agree": 1, "disagree": 0}}, "HSE06-D3(BJ) against r²SCAN+rVV10": {"on_each_member's_sign": {"agree": 1, "disagree": 0, "too_close_to_tell": 1}, "on_each_pair's_order": {"agree": 1, "disagree": 0}, "mean_difference": 0.155, "mean_absolute_difference_as_percent_of_the_mean_size": 114.8, "mean_absolute_difference_in_changes_between_members_as_percent_of_their_mean_size": 11.1}, "rev-vdW-DF2 against r²SCAN+rVV10": {"on_each_member's_sign": {"agree": 1, "disagree": 0, "too_close_to_tell": 1}, "on_each_pair's_order": {"agree": 1, "disagree": 0}, "mean_difference": 0.115, "mean_absolute_difference_as_percent_of_the_mean_size": 85.2, "mean_absolute_difference_in_changes_between_members_as_percent_of_their_mean_size": 11.1}, "RPBE against r²SCAN+rVV10": {"on_each_member's_sign": {"agree": 0, "disagree": 1, "too_close_to_tell": 1}, "on_each_pair's_order": {"agree": 1, "disagree": 0}, "mean_difference": 0.545, "mean_absolute_difference_as_percent_of_the_mean_size": 403.7, "mean_absolute_difference_in_changes_between_members_as_percent_of_their_mean_size": 40.7}}}]}